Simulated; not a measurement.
{"formula": "Co8PdS8", "space_group": "Fm-3m", "property": "pair of antisites", "of": {"defect": "Co and Pd on each other's sites", "charge": 0}, "method": {"name": "r²SCAN supercell, relaxed in a fixed cell", "program": "dft", "known_error": "It wasn't checked against measurement; in our tests larger cells changed it by up to 0.52 eV, and may change it by more where the two atoms aren't neighbours or leave their sites."}, "notes": ["Two nearby atoms of unlike elements, from among Co and Pd, were exchanged in an antiferromagnetic supercell of 68 atoms that repeats every 9.9 Å, and all atoms were relaxed in the fixed cell."], "caution": "The crystal's structure or ground state is in some doubt; see the notes after the results.", "values": {"energy_to_exchange_two_nearby_atoms_eV": 0.7}, "structure": {"cell": {"a": 9.933}, "sites": [["Co", "32f", 0.3736, 0.3736, 0.3736], ["Pd", "4a", 0, 0, 0], ["S", "8c", 0.25, 0.25, 0.25], ["S", "24e", 0.2493, 0, 0]], "relaxed_in": "r²SCAN", "starting_structure": "a calculated one from the Open Quantum Materials Database"}, "ground_state": {"method": "r²SCAN", "program": "dft", "energy_above_hull_meV_per_atom": 53, "magnetic_order": "antiferromagnetic", "kind_of_order_is_decided_in_this_method": false}, "notes_on_the_results": {"notes": ["The pair is Co–Pd (4.11 Å), whose exchange takes 0.70 eV.", "The mean distance to the atoms that were nearest to each site goes from 2.15 to 2.35 Å with Pd on Co's site (4 S, which end at 2.25 to 2.40 Å) and from 2.48 to 2.37 Å with Co on Pd's site (6 S).", "The exchanged atoms' moments: Co +0.9 μB, against +0.6 on its own site. Each is counted in a sphere whose size follows the atom's shortest bond, so part of a change can come from that.", "A learned potential (PET-OMat) gave DFT its first guess, and found no other low minimum by pushing the atoms around this pair, leaving aside any in which it goes back.", "The remaining notes are on the crystal's structure and ground state.", "The magnetic order is undecided, since the lowest states are too close to rank with confidence. DFT often gives a metal weak moments that the real one lacks, so this one's may not be real."]}, "run_times": {"this_property": ["The learned potential PET-OMat, relaxations of a supercell with an antisite pair (68 atoms, 1 defect position): 41 s on 16 vCPUs (Intel Xeon).", "r²SCAN relaxation in a fixed cell, 2 runs (68 atoms, 3×3×3 k-mesh, spin-polarised, 5 steps): 3.9 to 4.0 min each on 16 vCPUs (AMD EPYC).", "r²SCAN single point, 5 runs (spin-polarised): from 47 s (17 atoms, 8×8×8 k-mesh) to 22 min (68 atoms, 128 k-points) on 16 vCPUs, summing to 33 min.", "r²SCAN single point (17 atoms, 108 k-points, spin-polarised): 29 s on 4 vCPUs (AMD EPYC).", "Together these used 11 vCPU-hours.", "Its runs, timed or not, include those on the perfect crystal."]}}